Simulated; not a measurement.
{"material": "amorphous Si₈₄P₁₁B₅ oxide", "family": "silicate glasses and oxynitrides", "design": {"base": "Si", "second": "B", "second_percent": 5, "third": "P", "third_percent": 11, "fourth": null, "fourth_percent": 0, "nitrogen": 0}, "nominal_atomic_percent": {"B": 1.65, "O": 67.0, "P": 3.63, "Si": 27.72}, "method": "One cell of this glass, which learned potentials quenched from the melt and DFT then relaxed. One cell's values scatter about the glass's. Springs kept the hot anions from pairing. So fast a quench leaves more disorder than a real glass has, and the composition may really crystallise or unmix. VASP then calculated the cells in r²SCAN+rVV10 at one k-point, without spin. A cell counts as relaxed if no force is over 0.15 eV/Å. A learned potential proposes how the ions follow a strain or a field, and directions in which it slides are pinned. That can leave one cell's modulus a fifth too high. The moduli are Voigt's averages, an upper bound. Neighbours are counted within 1.32 times the cation's usual distance to its three nearest anions, and their means are over the cations. The mean bond length averages each kind of bond's median. The formation energy is from the elements' crystals and molecules, whose runs had their own cutoff and k-meshes, with no correction. The electrons' responses are plain r²SCAN's. The spectrum is of independent electrons on a finer mesh, with the empty bands raised by HSE06's shift. Tauc's line is fitted where α is 30,000 to 200,000 per cm, and no gap is given where it ends well below the cells' lowest transitions. The index is at 633 nm, from ε∞ in a finite field, with that spectrum's dispersion.", "check_against_measurements": {"summary": "Against measurements on dense films and bulk glasses of oxides and oxynitrides, this method's mean error, and its root-mean-square error in a change, were: density 1% low and 5% (45 cases); Young's modulus 18% low and 21% (29 cases); index 1% high and 3% (34 cases); dielectric constant κ 3% low and 37% (76 cases); Tauc gap 13% low and 23% (31 cases, and 1 with no value). Over amorphous materials of all sorts, they were 1% high and 2% for 50 bond lengths, and 1% high and 13% for 53 coordination numbers. No formation energy or thermal conductivity was compared.", "properties": {"density": {"bar": "met", "least_change_taken_as_resolved": "12%"}, "Young's modulus": {"bar": "missed, with an error in a change of 21% (23% among films), against a bar of 11% and 64% for predicting no change", "least_change_taken_as_resolved": "26%"}, "refractive index": {"bar": "missed, with an error in a change of 4.1% among films, against a bar of 3.5% and 19% for predicting no change", "least_change_taken_as_resolved": "7%"}, "dielectric constant κ": {"bar": "missed, with an error in a change of 37% (45% among films), against a bar of 15% and 90% for predicting no change", "least_change_taken_as_resolved": "57%"}, "Tauc gap": {"bar": "missed, with an error in a change of 23%, against a bar of 9% and 39% for predicting no change", "least_change_taken_as_resolved": "26%"}, "mean bond length": {"bar": "missed, with an error in a change of 2.7% among films, against a bar of 2% and 22% for predicting no change", "least_change_taken_as_resolved": "4%"}, "mean coordination number": {"bar": "missed, with an error in a change of 13% (15% among films), against a bar of 10% and 69% for predicting no change", "least_change_taken_as_resolved": "17%"}}}, "atoms_in_the_cell": {"B": 1, "O": 65, "P": 3, "Si": 28}, "density_g_per_cm3": 2.274, "youngs_modulus_gpa": 66.352, "mean_coordination": 3.969, "mean_bond_length_angstrom": 1.606, "formation_energy_ev_per_atom": -2.905, "bulk_modulus_gpa": 35.216, "shear_modulus_gpa": 27.974, "failures": [], "structure_from_the_learned_potential": {"cubic_cell_side_angstrom": 11.226, "positions_angstrom": {"B": [[5.979, 1.736, 3.942]], "O": [[9.475, 5.428, 3.924], [3.175, 2.673, 3.348], [1.245, 9.125, 9.575], [0.007, 5.762, 5.942], [0.427, 0.466, 6.353], [9.744, 0.385, 1.272], [2.626, 5.709, 6.293], [10.154, 4.173, 9.111], [9.107, 1.078, 6.35], [1.156, 3.454, 10.136], [9.325, 0.324, 3.845], [1.327, 3.935, 4.683], [10.514, 8.282, 7.991], [9.447, 2.478, 11.123], [7.973, 9.145, 7.394], [7.797, 7.106, 2.906], [3.563, 0.38, 2.091], [0.422, 1.782, 0.764], [6.597, 7.787, 5.696], [5.469, 9.906, 6.591], [10.338, 7.833, 4.595], [9.891, 2.694, 2.402], [8.678, 8.787, 9.779], [5.506, 4.622, 9.607], [11.031, 6.956, 10.175], [1.046, 9.493, 5.194], [6.234, 9.62, 9.935], [9.886, 5.058, 0.355], [2.946, 10.818, 6.452], [2.997, 2.25, 0.301], [6.099, 3.213, 0.368], [1.538, 3.854, 1.767], [7.572, 10.33, 5.185], [4.045, 10.363, 8.641], [3.289, 6.811, 1.57], [9.895, 10.752, 8.272], [1.562, 6.901, 8.266], [3.377, 8.301, 6.922], [4.979, 6.911, 3.466], [2.137, 0.508, 4.265], [4.882, 0.978, 4.291], [3.023, 5.283, 3.444], [7.476, 4.576, 2.218], [6.54, 2.296, 9.272], [1.073, 3.9, 7.433], [6.976, 5.34, 4.694], [4.71, 0.261, 10.955], [8.415, 9.59, 2.219], [4.864, 4.901, 1.85], [1.453, 7.785, 3.321], [8.752, 6.443, 6.242], [4.145, 6.361, 8.406], [1.559, 8.697, 0.901], [7.153, 1.641, 4.62], [10.928, 1.877, 8.346], [9.706, 7.574, 1.16], [7.181, 7.96, 0.528], [5.861, 2.597, 2.876], [6.551, 7.085, 9.379], [2.145, 11.049, 11.132], [6.406, 5.607, 7.25], [10.956, 9.773, 2.899], [7.807, 4.338, 10.205], [3.732, 9.021, 10.742], [0.73, 6.285, 1.305]], "P": [[4.141, 6.048, 2.658], [6.48, 3.492, 10.092], [10.148, 1.905, 1.206]], "Si": [[3.966, 9.799, 7.142], [8.266, 8.062, 1.714], [6.097, 3.82, 1.876], [5.674, 5.946, 8.65], [2.946, 6.831, 7.434], [1.537, 2.926, 0.415], [2.164, 9.461, 10.859], [2.168, 3.904, 3.283], [7.168, 8.341, 10.19], [1.283, 4.8, 6.079], [3.44, 1.104, 3.526], [7.149, 6.298, 5.993], [9.608, 10.612, 2.581], [8.279, 0.558, 5.047], [9.355, 4.001, 10.5], [9.97, 6.361, 5.176], [0.275, 3.341, 8.729], [6.895, 9.287, 6.199], [0.317, 8.724, 3.994], [4.733, 10.131, 10.068], [1.616, 10.947, 5.577], [7.936, 5.574, 3.401], [10.627, 6.485, 0.426], [1.777, 7.394, 1.797], [0.47, 7.818, 8.995], [9.264, 9.268, 8.335], [10.386, 0.746, 7.322], [3.374, 0.696, 0.522]]}}, "structure_relaxed_by_dft": {"cubic_cell_side_angstrom": 11.213, "positions_angstrom": {"B": [[5.959, 1.733, 3.95]], "O": [[9.477, 5.412, 3.916], [3.158, 2.669, 3.33], [1.238, 9.107, 9.556], [0.025, 5.783, 5.929], [0.425, 0.484, 6.357], [9.742, 0.399, 1.275], [2.64, 5.703, 6.282], [10.131, 4.182, 9.095], [9.089, 1.083, 6.358], [1.146, 3.465, 10.121], [9.31, 0.339, 3.844], [1.325, 3.941, 4.675], [10.499, 8.25, 7.97], [9.451, 2.475, 11.113], [7.963, 9.118, 7.387], [7.796, 7.093, 2.912], [3.542, 0.379, 2.076], [0.437, 1.787, 0.767], [6.591, 7.766, 5.684], [5.465, 9.888, 6.581], [10.308, 7.83, 4.579], [9.904, 2.705, 2.399], [8.675, 8.763, 9.773], [5.497, 4.596, 9.59], [11.024, 6.933, 10.164], [1.021, 9.487, 5.206], [6.23, 9.596, 9.916], [9.867, 5.053, 0.359], [2.938, 10.811, 6.441], [3.0, 2.262, 0.289], [6.079, 3.201, 0.367], [1.539, 3.875, 1.755], [7.574, 10.314, 5.177], [4.041, 10.359, 8.628], [3.289, 6.805, 1.579], [9.893, 10.725, 8.264], [1.567, 6.877, 8.26], [3.367, 8.296, 6.914], [4.986, 6.903, 3.461], [2.112, 0.507, 4.251], [4.858, 0.976, 4.284], [3.038, 5.275, 3.444], [7.477, 4.566, 2.197], [6.524, 2.271, 9.27], [1.063, 3.904, 7.419], [6.972, 5.314, 4.681], [4.711, 0.268, 10.936], [8.406, 9.586, 2.221], [4.864, 4.905, 1.844], [1.453, 7.78, 3.327], [8.744, 6.42, 6.237], [4.148, 6.36, 8.402], [1.562, 8.693, 0.9], [7.132, 1.641, 4.635], [10.902, 1.88, 8.353], [9.695, 7.574, 1.157], [7.164, 7.944, 0.537], [5.848, 2.6, 2.881], [6.559, 7.055, 9.375], [2.14, 11.047, 11.094], [6.4, 5.585, 7.242], [10.949, 9.773, 2.895], [7.787, 4.308, 10.197], [3.728, 9.016, 10.726], [0.73, 6.28, 1.314]], "P": [[4.145, 6.044, 2.657], [6.462, 3.467, 10.083], [10.152, 1.911, 1.208]], "Si": [[3.962, 9.795, 7.128], [8.255, 8.055, 1.721], [6.089, 3.813, 1.874], [5.671, 5.926, 8.643], [2.95, 6.824, 7.427], [1.541, 2.942, 0.409], [2.156, 9.454, 10.837], [2.161, 3.908, 3.275], [7.164, 8.319, 10.184], [1.288, 4.805, 6.07], [3.419, 1.098, 3.514], [7.139, 6.274, 5.98], [9.599, 10.611, 2.582], [8.265, 0.564, 5.051], [9.34, 3.996, 10.49], [9.96, 6.355, 5.166], [0.266, 3.348, 8.716], [6.89, 9.268, 6.187], [0.309, 8.72, 3.993], [4.735, 10.122, 10.051], [1.603, 10.942, 5.574], [7.938, 5.555, 3.39], [10.614, 6.479, 0.432], [1.777, 7.393, 1.8], [0.467, 7.794, 8.979], [9.255, 9.242, 8.326], [10.367, 0.746, 7.326], [3.369, 0.703, 0.507]]}}, "run_times": ["melt and quench on the learned potential PET-MAD-S 1.6 (with VASP's single points, to correct its pressure), 6 runs (97 to 103 atoms): 5,389 to 8,066 s each on 4 vCPUs (AMD EPYC).", "r²SCAN+rVV10 relaxation in VASP, 6 runs (97 to 103 atoms): 253 to 998 s each on 16 vCPUs (AMD EPYC, Intel Xeon).", "r²SCAN response to a field in VASP, 4 runs (97 to 103 atoms): 1,377 to 2,858 s each on 16 vCPUs (AMD EPYC).", "r²SCAN response to a field in VASP (again, by damped steps, as the Born charges had missed their sum rule), 3 runs (100 to 103 atoms): 1,896 to 2,550 s each on 16 vCPUs (AMD EPYC).", "r²SCAN+rVV10 force constants in VASP, 4 runs (97 to 103 atoms): 467 to 669 s each on 16 vCPUs (AMD EPYC).", "r²SCAN+rVV10 elastic constants in VASP, 6 runs (97 to 103 atoms): 688 to 1,251 s each on 16 vCPUs (AMD EPYC, Intel Xeon).", "HSE06 levels in VASP, 4 runs (97 to 103 atoms): 134 to 189 s each on 16 vCPUs (AMD EPYC).", "r²SCAN optical spectrum in VASP, 4 runs (97 to 103 atoms): 515 to 1,171 s each on 16 vCPUs (AMD EPYC)."]}